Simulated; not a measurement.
{"property": "energy of a planar fault", "host": "Ag", "host_structure": "fcc", "fault": "coherent twin boundary on (1 1 1)", "condition": "−3% of normal strain", "series": ["The coherent twin boundary on (1 1 1) in fcc Ag, by normal strain"], "definition": "The energy is the excess over the perfect crystal, for each unit of the fault's area. The strain lies along the normal, with the plane's lattice held. Every functional's energy is at r²SCAN's constant normal stress, and counts the work done against that, which is most of the strain's effect, so their agreement on it says little.", "method": "r²SCAN, with plane waves and PAW, in a periodic cell of 16 atoms with no vacuum, and two boundaries in its 37 Å. The stacking defines the structure, so none was searched for. The atoms and the cell relaxed along the normal, keeping the threefold symmetry. The plane waves faded out smoothly about a cutoff of 420 eV, with Gaussian smearing of 0.2 eV, and energies are taken to zero width. It was relaxed on 21×21×2 k-points, and its energy is on 38×38×3. The DFT code's search for lower electronic states ran on each final structure, and included magnetic ones. PBEsol, RPBE and LDA repeated it as single points on r²SCAN's structures, at 330, 330 and 330 eV. The structures were scaled by 0.988 for PBEsol, 1.026 for RPBE and 0.975 for LDA, which brings the pure host to that functional's own volume. There is no spin–orbit coupling, and no vibration or temperature. Neighbours are listed out to 3.54 Å, or to 1.22 times the nearest one's distance if that is more.", "known_errors": "Against measured intrinsic faults in eight fcc metals, three of them from compilations, the median error was 7% (11 mJ/m²) in r²SCAN, 9% in PBEsol and 21% in RPBE. Other stackings weren't checked, nor any hcp metal but Co. Cells half as long again moved 14 faults' energies by 1.2 mJ/m² (0.5%) on average, and at most by 9 (2.5%). A metal's expansion is an estimate, corrected by the finer mesh's stress and a guessed stiffness, and can differ by 0.05 Å from its relaxed structure's. The effect of strain or of carriers hasn't been checked against measurements.", "fault_energy_mJ_per_m2": {"r2SCAN": 14.6, "PBEsol": 16.9, "RPBE": 13.0, "LDA": 18.0}, "agreement": "The methods agree on the sign. They span 5, or 32% of their mean size.", "at_the_fault_r2SCAN": {"energy_for_each_cell_of_the_plane_meV": 6.7, "area_of_that_cell_ang2": 7.3, "on_the_coarser_mesh_mJ_per_m2": 15.6, "expansion_along_the_normal_ang": 0.01, "layers_by_cubic_or_hexagonal_stacking": "cccchccccccchccc", "nearest_inequivalent_atoms": [{"element": "Ag", "height_ang": -4.6, "stacking": "cubic", "neighbours_ang": "6 Ag at 2.846, 6 Ag at 2.903", "bader_charge_e": 0.0}, {"element": "Ag", "height_ang": -2.31, "stacking": "cubic", "neighbours_ang": "6 Ag at 2.848, 6 Ag at 2.903", "bader_charge_e": 0.0}, {"element": "Ag", "height_ang": 0.0, "stacking": "hexagonal", "neighbours_ang": "6 Ag at 2.850, 6 Ag at 2.903", "bader_charge_e": 0.0}]}, "perfect_crystal_r2SCAN": {"space_group": "Fm-3m (225)", "unstrained_cell_to_which_the_indices_refer": {"a_ang": 4.105, "b_ang": 4.105, "c_ang": 4.105, "alpha": 90.0, "beta": 90.0, "gamma": 90.0}, "bulk_modulus_at_fixed_shape_and_sites_GPa": 103, "stress_xx_yy_zz_GPa_tension_positive": [-2.6, -2.6, -5.5], "atoms": [{"element": "Ag", "neighbours_ang": "6 Ag at 2.845, 6 Ag at 2.903", "bader_charge_e": 0.0}]}, "structure_r2SCAN": {"space_group": "P6_3/mmc (194)", "cell_ang": [[2.903, 0.0, 0.0], [1.451, 2.514, 0.0], [0.0, 0.0, 36.817]], "atoms_ang": ["Ag 0.000 0.000 -0.016", "Ag 2.903 1.676 2.284", "Ag 1.451 0.838 4.584", "Ag 0.000 0.000 6.883", "Ag 2.903 1.676 9.188", "Ag 0.000 0.000 11.493", "Ag 1.451 0.838 13.793", "Ag 2.903 1.676 16.093", "Ag 0.000 0.000 18.393", "Ag 1.451 0.838 20.692", "Ag 2.903 1.676 22.992", "Ag 0.000 0.000 25.292", "Ag 1.451 0.838 27.597", "Ag 0.000 0.000 29.902", "Ag 2.903 1.676 32.202", "Ag 1.451 0.838 34.501"]}, "run_times": ["r²SCAN relaxation of the perfect crystal, in the DFT code (1 atoms): 11 s on 8 vCPUs (AMD EPYC).", "r²SCAN relaxation of a fault, with single points of it and of the perfect crystal, in the DFT code (16 atoms): 278 s on 16 vCPUs (AMD EPYC).", "PBEsol search for the perfect crystal's volume, in the DFT code (1 atoms): 5 s on 8 vCPUs (AMD EPYC).", "PBEsol single points on r²SCAN's structures, in the DFT code (16 atoms): 390 s on 16 vCPUs (Intel Xeon).", "RPBE search for the perfect crystal's volume, in the DFT code (1 atoms): 6 s on 8 vCPUs (AMD EPYC).", "RPBE single points on r²SCAN's structures, in the DFT code (16 atoms): 345 s on 16 vCPUs (Intel Xeon).", "LDA search for the perfect crystal's volume, in the DFT code (1 atoms): 4 s on 8 vCPUs (AMD EPYC).", "LDA single points on r²SCAN's structures, in the DFT code (16 atoms): 327 s on 16 vCPUs (Intel Xeon)."]}